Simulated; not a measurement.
{"series": "GaN with n Mg on cation sites and n Zr on cation sites, in a cell of 48 formula units, as a film at -2% strain", "what_changes": "the number n", "about": "These values are gathered from the members' own records, and the series may have further members that aren't given here. A pair of members is compared in the methods that have both. The methods disagree on it if two put it in opposite orders, each by more than any stated margin, and it's otherwise too close to tell if one is within that margin. Signs are counted likewise. A percentage is null where the mean size is within the margin. Agreement between methods doesn't show that they're right.", "quantities": [{"quantity": "the wurtzite phase's gap, in eV", "methods_and_checks": ["DFT, from structures that the learned potential PET-MAD proposed. Each semilocal functional has its own relaxations, and any other method is a single point on those of r²SCAN+rVV10. A film is a bulk cell, strained from its own composition's stress-free wurtzite phase. The gap counts a defect's level. The nearest checks against measurements follow. The HSE06 gap, against AlScN, AlBN, AlYN and ZnMgO films: 12% off on 13 values (mark 10%); the changes are 39% off; 7 of 8 go the right way. This missed our marks."], "members": [{"member": "n = 0 (Ga48N48)", "r²SCAN+rVV10": 2.44, "r²SCAN": 2.43, "PBEsol": 1.95, "LDA": 2.18, "HSE06": 3.35, "G₀W₀@r²SCAN": 3.72}, {"member": "n = 4 (Ga40Mg4Zr4N48)", "r²SCAN+rVV10": 2.32, "r²SCAN": 2.33, "PBEsol": 1.85, "LDA": 2.03, "HSE06": 3.17}, {"member": "n = 8 (Ga32Mg8Zr8N48)", "r²SCAN+rVV10": 2.16, "r²SCAN": 2.17, "PBEsol": 1.7, "LDA": 1.84, "HSE06": 2.96}], "agreement": {"margin": 0.03, "all methods": {"on_each_member's_sign": {"agree": 3, "disagree": 0}, "on_each_pair's_order": {"agree": 3, "disagree": 0}}, "r²SCAN against r²SCAN+rVV10": {"on_each_member's_sign": {"agree": 3, "disagree": 0}, "on_each_pair's_order": {"agree": 3, "disagree": 0}, "mean_difference": 0.00333, "mean_absolute_difference_as_percent_of_the_mean_size": 0.4, "mean_absolute_difference_in_changes_between_members_as_percent_of_their_mean_size": 7.1}, "PBEsol against r²SCAN+rVV10": {"on_each_member's_sign": {"agree": 3, "disagree": 0}, "on_each_pair's_order": {"agree": 3, "disagree": 0}, "mean_difference": -0.473, "mean_absolute_difference_as_percent_of_the_mean_size": 20.5, "mean_absolute_difference_in_changes_between_members_as_percent_of_their_mean_size": 10.7}, "LDA against r²SCAN+rVV10": {"on_each_member's_sign": {"agree": 3, "disagree": 0}, "on_each_pair's_order": {"agree": 3, "disagree": 0}, "mean_difference": -0.29, "mean_absolute_difference_as_percent_of_the_mean_size": 12.6, "mean_absolute_difference_in_changes_between_members_as_percent_of_their_mean_size": 21.4}, "HSE06 against r²SCAN+rVV10": {"on_each_member's_sign": {"agree": 3, "disagree": 0}, "on_each_pair's_order": {"agree": 3, "disagree": 0}, "mean_difference": 0.853, "mean_absolute_difference_as_percent_of_the_mean_size": 37.0, "mean_absolute_difference_in_changes_between_members_as_percent_of_their_mean_size": 39.3}}}, {"quantity": "the barrier to uniform reversal by the layered hexagonal structure, in meV per formula unit", "methods_and_checks": ["DFT, from structures that the learned potential PET-MAD proposed. Each semilocal functional has its own relaxations, and any other method is a single point on those of r²SCAN+rVV10. A film is a bulk cell, strained from its own composition's stress-free wurtzite phase. A barrier is its top over the starting state, so it leaves out the larger climb from any lower structure on the way. Barriers have no measured values. The nearest checks against measurements follow, for r²SCAN+rVV10. The steepest slope of a uniform reversal's energy against its polarisation, in stress-free cells, against alloy films' coercive fields: 4.0 times as large on 9 values (mark 50%). This missed our marks. In clamped AlScN it's 6 times. Films switch by nuclei and moving walls. That slope's relative changes, against those of coercive fields: the changes are 39% off; 12 of 14 go the right way. This met our marks."], "members": [{"member": "n = 0 (Ga48N48)", "r²SCAN+rVV10": 705.4, "r²SCAN": 683.9, "PBEsol": 672.4, "LDA": 710.8, "HSE06": 693.9, "RPA@r²SCAN": 721.7}, {"member": "n = 4 (Ga40Mg4Zr4N48)", "r²SCAN+rVV10": 543.4, "r²SCAN": 530.5, "PBEsol": 516.4, "LDA": 543.6, "HSE06": 537.8}, {"member": "n = 8 (Ga32Mg8Zr8N48)", "r²SCAN+rVV10": 447.4, "r²SCAN": 440.9, "PBEsol": 423.9, "LDA": 443.2, "HSE06": 444.3}], "agreement": {"margin": 2.0, "all methods": {"on_each_member's_sign": {"agree": 3, "disagree": 0}, "on_each_pair's_order": {"agree": 3, "disagree": 0}}, "r²SCAN against r²SCAN+rVV10": {"on_each_member's_sign": {"agree": 3, "disagree": 0}, "on_each_pair's_order": {"agree": 3, "disagree": 0}, "mean_difference": -13.6, "mean_absolute_difference_as_percent_of_the_mean_size": 2.4, "mean_absolute_difference_in_changes_between_members_as_percent_of_their_mean_size": 5.8}, "PBEsol against r²SCAN+rVV10": {"on_each_member's_sign": {"agree": 3, "disagree": 0}, "on_each_pair's_order": {"agree": 3, "disagree": 0}, "mean_difference": -27.8, "mean_absolute_difference_as_percent_of_the_mean_size": 4.9, "mean_absolute_difference_in_changes_between_members_as_percent_of_their_mean_size": 3.7}, "LDA against r²SCAN+rVV10": {"on_each_member's_sign": {"agree": 3, "disagree": 0}, "on_each_pair's_order": {"agree": 3, "disagree": 0}, "mean_difference": 0.467, "mean_absolute_difference_as_percent_of_the_mean_size": 0.6, "mean_absolute_difference_in_changes_between_members_as_percent_of_their_mean_size": 3.7}, "HSE06 against r²SCAN+rVV10": {"on_each_member's_sign": {"agree": 3, "disagree": 0}, "on_each_pair's_order": {"agree": 3, "disagree": 0}, "mean_difference": -6.73, "mean_absolute_difference_as_percent_of_the_mean_size": 1.2, "mean_absolute_difference_in_changes_between_members_as_percent_of_their_mean_size": 3.3}}}, {"quantity": "the barrier on the lowest free path found, in meV per formula unit", "methods_and_checks": ["DFT, from structures that the learned potential PET-MAD proposed. Each semilocal functional has its own relaxations, and any other method is a single point on those of r²SCAN+rVV10. A film is a bulk cell, strained from its own composition's stress-free wurtzite phase. A barrier is its top over the starting state, so it leaves out the larger climb from any lower structure on the way. On a free path the rows of atoms needn't reverse in step, so its barrier depends on the cell's size. The main method is r²SCAN+rVV10. The other methods have only the saddle that is highest in the main one. Barriers have no measured values. The nearest checks against measurements follow, for r²SCAN+rVV10. The steepest slope of a uniform reversal's energy against its polarisation, in stress-free cells, against alloy films' coercive fields: 4.0 times as large on 9 values (mark 50%). This missed our marks. In clamped AlScN it's 6 times. Films switch by nuclei and moving walls. That slope's relative changes, against those of coercive fields: the changes are 39% off; 12 of 14 go the right way. This met our marks."], "members": [{"member": "n = 0 (Ga48N48)", "r²SCAN+rVV10": 141.5, "r²SCAN": 133.8, "PBEsol": 132.8, "LDA": 142.3, "HSE06": 131.4}, {"member": "n = 4 (Ga40Mg4Zr4N48)", "r²SCAN+rVV10": 111.8, "r²SCAN": 104.9, "PBEsol": 104.9, "LDA": 112.2, "HSE06": 101.8}, {"member": "n = 8 (Ga32Mg8Zr8N48)", "r²SCAN+rVV10": 90.0, "r²SCAN": 85.4, "PBEsol": 85.7, "LDA": 90.7, "HSE06": 83.3}], "agreement": {"margin": 2.0, "all methods": {"on_each_member's_sign": {"agree": 3, "disagree": 0}, "on_each_pair's_order": {"agree": 3, "disagree": 0}}, "r²SCAN against r²SCAN+rVV10": {"on_each_member's_sign": {"agree": 3, "disagree": 0}, "on_each_pair's_order": {"agree": 3, "disagree": 0}, "mean_difference": -6.4, "mean_absolute_difference_as_percent_of_the_mean_size": 5.6, "mean_absolute_difference_in_changes_between_members_as_percent_of_their_mean_size": 6.0}, "PBEsol against r²SCAN+rVV10": {"on_each_member's_sign": {"agree": 3, "disagree": 0}, "on_each_pair's_order": {"agree": 3, "disagree": 0}, "mean_difference": -6.63, "mean_absolute_difference_as_percent_of_the_mean_size": 5.8, "mean_absolute_difference_in_changes_between_members_as_percent_of_their_mean_size": 8.5}, "LDA against r²SCAN+rVV10": {"on_each_member's_sign": {"agree": 3, "disagree": 0}, "on_each_pair's_order": {"agree": 3, "disagree": 0}, "mean_difference": 0.633, "mean_absolute_difference_as_percent_of_the_mean_size": 0.6, "mean_absolute_difference_in_changes_between_members_as_percent_of_their_mean_size": 0.8}, "HSE06 against r²SCAN+rVV10": {"on_each_member's_sign": {"agree": 3, "disagree": 0}, "on_each_pair's_order": {"agree": 3, "disagree": 0}, "mean_difference": -8.93, "mean_absolute_difference_as_percent_of_the_mean_size": 7.8, "mean_absolute_difference_in_changes_between_members_as_percent_of_their_mean_size": 6.6}}}, {"quantity": "the polarisation that reverses by the layered hexagonal structure, in μC/cm²", "methods_and_checks": ["DFT, from structures that the learned potential PET-MAD proposed. Each semilocal functional has its own relaxations, and any other method is a single point on those of r²SCAN+rVV10. A film is a bulk cell, strained from its own composition's stress-free wurtzite phase. The nearest checks against measurements follow, for r²SCAN+rVV10. The polarisation, against the remanent one of AlScN, AlBN, AlYN, AlGdN, GaScN and ZnMgO films: 7% off on 15 values (mark 10%); the changes are 37% off; 6 of 6 go the right way. This met our marks."], "members": [{"member": "n = 0 (Ga48N48)", "r²SCAN+rVV10": 142.6, "r²SCAN": 142.0, "PBEsol": 141.9, "LDA": 145.2}, {"member": "n = 4 (Ga40Mg4Zr4N48)", "r²SCAN+rVV10": 135.3, "r²SCAN": 134.5, "PBEsol": 135.0, "LDA": 137.8}, {"member": "n = 8 (Ga32Mg8Zr8N48)", "r²SCAN+rVV10": 128.9, "r²SCAN": 128.4, "PBEsol": 128.8, "LDA": 131.1}], "agreement": {"margin": 0.3, "all methods": {"on_each_member's_sign": {"agree": 3, "disagree": 0}, "on_each_pair's_order": {"agree": 3, "disagree": 0}}, "r²SCAN against r²SCAN+rVV10": {"on_each_member's_sign": {"agree": 3, "disagree": 0}, "on_each_pair's_order": {"agree": 3, "disagree": 0}, "mean_difference": -0.633, "mean_absolute_difference_as_percent_of_the_mean_size": 0.5, "mean_absolute_difference_in_changes_between_members_as_percent_of_their_mean_size": 2.2}, "PBEsol against r²SCAN+rVV10": {"on_each_member's_sign": {"agree": 3, "disagree": 0}, "on_each_pair's_order": {"agree": 3, "disagree": 0}, "mean_difference": -0.367, "mean_absolute_difference_as_percent_of_the_mean_size": 0.3, "mean_absolute_difference_in_changes_between_members_as_percent_of_their_mean_size": 4.4}, "LDA against r²SCAN+rVV10": {"on_each_member's_sign": {"agree": 3, "disagree": 0}, "on_each_pair's_order": {"agree": 3, "disagree": 0}, "mean_difference": 2.43, "mean_absolute_difference_as_percent_of_the_mean_size": 1.8, "mean_absolute_difference_in_changes_between_members_as_percent_of_their_mean_size": 2.9}}}]}